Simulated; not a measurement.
{"formula": "Na2TlGa3I6", "space_group": "C2/m", "property": "Bader charges", "method": {"name": "r²SCAN+rVV10, with Bader's analysis of the density", "program": "our DFT code", "known_error": "In our tests on over 100 crystals, our DFT code's and VASP's mean charges of an element differed by 0.01 e in the median, and by about 0.3 e at most, in perchlorates, where our DFT code's match a calculation with all the electrons."}, "notes": ["Sites are numbered by element in the order of the structure's list, and are given only where an element's atoms differ by 0.05 e or more.", "A Bader charge is not an oxidation state: in a salt it's usually smaller, and in an alloy it also counts how the atoms share the space.", "Our own script averages the atoms' charges, and gives any maximum of the density on a bond between two like atoms of a non-metal or metalloid to those atoms.", "The values leave out spin–orbit coupling.", "The remaining notes are on the crystal's structure and ground state.", "Without spin–orbit coupling, the gap in r²SCAN+rVV10 of a halide of Tl or Pb is typically about 10% too narrow.", "With spin–orbit coupling a gap in r²SCAN+rVV10 is usually too narrow, so it needn't be nearer the real one than the gap without."], "values": {"mean_charges_e": {"Na": 0.87, "Tl": 0.56, "Ga": 0.57, "I": -0.67}, "charges_of_unlike_sites_e": {"I1": -0.72, "I2": -0.66, "I3": -0.61}, "mean_basin_volumes_Å3": {"Na": 10.4, "Tl": 32.2, "Ga": 25.1, "I": 49.7}}, "structure": {"cell": {"a": 20.123, "b": 4.633, "c": 9.352, "beta": 102.06}, "sites": [["Na", "4i", 0.3305, 0, 0.6591], ["Tl", "2a", 0, 0, 0], ["Ga", "2c", 0, 0, 0.5], ["Ga", "4i", 0.3338, 0, 0.1662], ["I", "4i", 0.1685, 0, 0.5855], ["I", "4i", 0.1752, 0, 0.1], ["I", "4i", 0.4916, 0, 0.7315]], "relaxed_in": "r²SCAN+rVV10", "starting_structure": "a calculated one from the Alexandria database"}, "ground_state": {"method": "r²SCAN+rVV10", "program": "our DFT code", "energy_above_hull_meV_per_atom": 99, "magnetic_order": "none"}, "run_times": {"this_property": ["Our DFT code, r²SCAN+rVV10 single point with Bader charges (12 atoms, 96 k-points): 16 s on 16 vCPUs (Intel Xeon)."]}}